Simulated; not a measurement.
{"formula": "YbB6", "space_group": "Pm-3m", "property": "sound speeds, the Debye temperature, and rough estimates of the thermal conductivity", "method": {"name": "Christoffel's equation for sound, starting from the crystal as relaxed in BLYP", "program": "dft", "run_in": "BLYP", "by_quantity": ["Debye temperature, longitudinal speed of sound, transverse speed of sound: BLYP, from the elastic constants"], "in_general": "The elastic constants, from strained cells in the ground state's own method, give the speeds and the Debye temperature. Cahill's model gives the conductivity of a glass, and Slack's formula a rough one for the crystal, with no scattering calculated and the anharmonicity guessed from Poisson's ratio. In our test on 51 measured crystals, with r²SCAN's elastic constants, Slack's was typically off by a factor of 2.6, either way. The ground state's own program gives the stresses. Our own scripts fit the elastic constants to them, and apply the published formulas."}, "values": {"longitudinal_sound_speed_of_a_polycrystal_in_km/s": 6.83, "shear_sound_speed_of_a_polycrystal_in_km/s": 3.88, "Debye_mean_of_the_sound_speeds_in_km/s": 3.98, "highest_sound_speed_in_any_direction_in_km/s": 8.73, "lowest_sound_speed_in_any_direction_in_km/s": 2.7, "acoustic_impedance_of_a_polycrystal_in_MRayl": 37.7, "Debye_temperature_from_the_elastic_constants_in_K": 546, "least_lattice_thermal_conductivity_at_300_K_by_Cahill's_model_in_W/(m_K)": 1.37, "lattice_thermal_conductivity_at_300_K_by_Slack's_formula_in_W/(m_K)": null}, "structure": {"cell": {"a": 4.15}, "sites": [["Yb", "1a", 0, 0, 0], ["B", "6f", 0.2009, 0.5, 0.5]], "relaxed_in": "BLYP", "starting_structure": "a calculated one from the Materials Project"}, "notes_on_the_results": {"notes": ["Sound, from the elastic constants by the DFT code's BLYP: in a polycrystal 6.83 km/s lengthwise and 3.88 in shear, from a bulk modulus of 147 GPa, a shear modulus of 83.0 GPa and a density of 5.53 g/cm³. Its acoustic impedance is 37.7 MRayl.", "The three waves' speeds in km/s are 8.73, 2.70 and 2.70 along a. Over all directions they range from 2.70 to 8.73.", "Debye temperature: 546 K, from a mean speed of 3.98 km/s, which is over the single crystal's directions and weights the slowest waves most.", "Cahill's model gives 1.37 W/(m K) at 300 K for the conductivity that its lattice would have as a glass, which is roughly the least that it could have.", "In BLYP it is a metal, whose electrons carry and scatter heat, so Slack's estimate is left out."]}, "run_times": {"this_calculation": ["BLYP relaxation in a fixed cell for the elastic constants, 2 runs (7 atoms, 16×16×16 k-mesh, 5 steps): 27 to 58 s each on 16 vCPUs (AMD EPYC)."]}}